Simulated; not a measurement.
{"formula": "SrAl2O4", "space_group": "C2", "property": "orbital make-up of the electronic states", "method": {"name": "r²SCAN, with Löwdin's projections of the states", "program": "our DFT code", "known_error": "In our tests on 61 crystals, our DFT code and VASP agreed within 0.05 eV on a centre and 1 point on a share nine times in ten, but another choice of orbitals often changes a share by 10 to 60% of itself, and typically moves a centre by 0.1 eV, or by 0.3 for an early metal's d and 0.7 for a metal's p."}, "notes": ["Our DFT code projects the states on free atoms' orbitals, made orthogonal by Löwdin's method, and our own script averages over energy, so counts and shares are approximate.", "A shell's centre is the mean energy of the middle 80% of its filled states, over all its element's atoms, and its marks are the means around their 10% and 90% points. Its count includes its share of the bonds, so a formally empty shell has one too.", "What a shell has below the lowest energy that is counted, as in the 2s bands of N, O and F, is left out, so its count can be short.", "Energies are from the valence-band top, and states are counted down to −12 eV. A shell may have gaps between its marks, so its centre is a mean and needn't be a level. Weight in a distant band can pull a mark far out, and the centre too.", "The shares of the highest filled and the lowest empty state are means over any states that are degenerate with them. Those within 0.3 eV can differ, since a flatter band nearby can outweigh that state.", "The empty d shell of Sr is projected on for the shares, and not for the counts.", "The d shell of Sr is wide enough to take in part of the neighbours' states, so its weight in the filled states can be too high.", "The remaining notes are on the crystal's structure and ground state.", "The gap in r²SCAN is typically 20 to 30% too narrow, by our tests."], "caution": "Some of these results are doubtful; see the notes after them.", "structure": {"cell": {"a": 8.974, "b": 5.069, "c": 8.502, "beta": 93.64}, "sites": [["Sr", "4c", 0.0126, 0, 0.2413], ["Al", "4c", 0.1659, 0.4799, 0.5529], ["Al", "4c", 0.1671, 0.5339, 0.9437], ["O", "2a", 0, 0.6722, 0], ["O", "2b", 0, 0.3044, 0.5], ["O", "4c", 0.1667, 0.6128, 0.7434], ["O", "4c", 0.1735, 0.1909, 0.9699], ["O", "4c", 0.1867, 0.7507, 0.4295]], "relaxed_in": "r²SCAN", "starting_structure": "a calculated one from the Materials Project"}, "values": {"filled_shells": {"Al 3p": {"electrons_per_atom": 0.7, "centre_eV": -2.7, "lower_mark_eV": -4.0, "upper_mark_eV": -1.2}, "O 2p": {"electrons_per_atom": 5.3, "centre_eV": -1.7, "lower_mark_eV": -3.9, "upper_mark_eV": -0.3}}, "shares_within_0.3_eV_of_the_valence_band_top_percent": {"O 2p": 95, "Sr 4d": 2, "Al 3p": 1, "the rest": 2}, "shares_within_0.3_eV_of_the_conduction_band_bottom_percent": {"Sr 4d": 5, "O 2p": 3, "Al 3p": 2, "the rest": 89}, "shares_of_the_highest_filled_state_percent": {"O 2p": 97, "Sr 4d": 1, "the rest": 2}, "shares_of_the_lowest_empty_state_percent": {"Sr 4d": 4, "Al 3p": 1, "O 2p": 1, "the rest": 93}}, "ground_state": {"method": "r²SCAN", "program": "our DFT code", "energy_above_hull_meV_per_atom": 15, "magnetic_order": "none"}, "notes_on_the_results": {"notes": ["The rest of the states lies in shells that aren't named, such as most elements' outer s, or in no orbital, as between the atoms. At the conduction-band bottom it is so large that the named shells are a poor description. Most metals' empty p shells aren't projected on, so their neighbours' counts and shares take in part of that weight.", "The remaining notes are on the crystal's structure and ground state.", "The crystal lies 15 meV per atom above another structure of this formula, a measured one (COD 2002284) in space group P2_1."]}, "run_times": {"this_property": ["Our DFT code, r²SCAN single point with density of states, 2 runs (14 atoms, 108 k-points, 1,183-point k-mesh for the density of states): 32 to 33 s each on 16 vCPUs (AMD EPYC).", "Of these, the runs added for the analysis of the shells (methods run: r²SCAN) used 8.8 vCPU-minutes.", "Of these, the runs added for the analysis of the band edges (methods run: r²SCAN) used 8.5 vCPU-minutes.", "A calculation may also rest on runs that weren't added for it."]}}